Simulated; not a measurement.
{"formula": "La6GeSb2S3", "space_group": "C2/m", "property": "electric field gradients and quadrupole couplings", "method": {"name": "r²SCAN+rVV10", "program": "dft", "known_error": "In our tests on 74 crystals, 83 quadrupole couplings of various elements lay typically 10% from the measured ones, and within 25% four times in five, though small ones can be far off."}, "notes": ["The gradients are for atoms at rest. Vzz is the tensor's principal value of largest size. A coupling is the size of eQVzz/h, for the isotope's tabulated quadrupole moment Q (Stone, IAEA, INDC(NDS)-0833, 2021). A site's number counts its element's sites in the structure's order.", "Spin–orbit coupling is left out, which can move the gradients at and beside Sb. In our tests it moved some heavy elements' by next to nothing, and Bi's in Bi₂Se₃ by over half."], "caution": "Some of these results are doubtful; see the notes after them.", "structure": {"cell": {"a": 18.925, "b": 4.383, "c": 8.688, "beta": 102.15}, "sites": [["La", "4i", 0.1649, 0, 0.0699], ["La", "4i", 0.1611, 0, 0.5944], ["La", "4i", 0.5036, 0, 0.7557], ["Ge", "2a", 0, 0, 0], ["Sb", "4i", 0.3325, 0, 0.6651], ["S", "2c", 0, 0, 0.5], ["S", "4i", 0.3326, 0, 0.166]], "relaxed_in": "r²SCAN+rVV10", "starting_structure": "a guess, made by putting other elements into a known structure and scaling its cell"}, "values": {"sites": {"La1": {"Vzz_1e21_V_per_m2": 2.02, "asymmetry": 0.12, "isotope": "139La", "quadrupole_coupling_size_MHz": 10.1, "highest_NQR_line_MHz": 2.16}, "La2": {"Vzz_1e21_V_per_m2": 2.15, "asymmetry": 0.42, "isotope": "139La", "quadrupole_coupling_size_MHz": 10.7, "highest_NQR_line_MHz": 2.26}, "La3": {"Vzz_1e21_V_per_m2": 2.2, "asymmetry": 0.29, "isotope": "139La", "quadrupole_coupling_size_MHz": 10.9, "highest_NQR_line_MHz": 2.32}, "Ge": {"Vzz_1e21_V_per_m2": -1.25, "asymmetry": 0.72, "isotope": "73Ge", "quadrupole_coupling_size_MHz": 5.93, "highest_NQR_line_MHz": 0.946}, "Sb": {"Vzz_1e21_V_per_m2": 2.04, "asymmetry": 0.67, "Vzz_axis": "at 51° to its shortest bond (to La)", "isotope": "121Sb", "quadrupole_coupling_size_MHz": 26.8, "highest_NQR_line_MHz": 7.5}, "S1": {"Vzz_1e21_V_per_m2": -1.57, "asymmetry": 0.51, "isotope": "33S", "quadrupole_coupling_size_MHz": 2.63, "highest_NQR_line_MHz": 1.37}, "S2": {"Vzz_1e21_V_per_m2": -1.35, "asymmetry": 0.37, "isotope": "33S", "quadrupole_coupling_size_MHz": 2.26, "highest_NQR_line_MHz": 1.16}}}, "ground_state": {"method": "r²SCAN+rVV10", "program": "dft", "energy_above_hull_meV_per_atom": 52, "magnetic_order": "none"}, "notes_on_the_results": {"notes": ["At Sb, a coarser mesh of k-points changes the gradient by 6%.", "By Löwdin's projections, Sb's p orbital along the axis of Vzz holds 1.29 electrons, and the two across it 1.28 each on average. These counts move charge from anions to cations, so they compare only between sites with like neighbours, and to about 0.03 electron. In our tests an imbalance of under 0.2 electron followed the gradient poorly.", "At La1, La2, La3, Ge, S1 and S2, a coarser mesh of k-points may change the gradient by up to a quarter, or by 0.04 × 10²¹ V/m² where it is small."]}, "run_times": {"this_property": ["r²SCAN+rVV10 single point with electric field gradients, 2 runs (12 atoms): 20 s (288 k-points) and 33 s (648 k-points) on 16 vCPUs (AMD EPYC).", "r²SCAN+rVV10 single point (12 atoms, 288 k-points): 31 s on 16 vCPUs (AMD EPYC).", "Together these used 22 vCPU-minutes."]}}